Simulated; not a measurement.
{"formula": "LiSbF4", "space_group": "P2_13", "property": "surface energy and band edges", "of": {"face": "(1 1 0)", "termination": "SbF, with F at 0.16 Å beneath it as cut"}, "method": {"name": "r²SCAN on a slab, with HSE06 for the band edges that are marked so", "program": "dft", "known_error": "In our tests on ten faces, ionisation energies were on average 0.4 eV off in HSE06 and 0.8 in r²SCAN, and up to 1.1 and 1.7 too low (MgO), and seven faces' affinities 0.3 and 0.4 eV off on average, and up to 0.9 and 1.2; the surface energy is untested."}, "notes": ["The band edges are the crystal's own, and leave out the face's states in the gap.", "The cut breaks 3.0 Sb–F (1.97 Å) bonds per nm², besides 9.1 Sb–F (2.54 Å) contacts, for the two new faces together.", "The slab is bare and stoichiometric. A learned potential (PET-OMat) chose its cut and starting positions, from which r²SCAN relaxed it, with its middle held. A reconstruction may have been missed.", "The values leave out spin–orbit coupling.", "The remaining notes are on the crystal's structure and ground state.", "The gap of a halide in r²SCAN is typically 25 to 35% too narrow, by our tests."], "caution": "Some of these results are doubtful; see the notes after them.", "values": {"surface_energy_J_per_m2": 0.36, "ionisation_energy_eV": 7.84, "electron_affinity_eV": 2.05, "ionisation_energy_hse06_eV": 8.42, "electron_affinity_hse06_eV": 1.74, "gap_at_face_eV": 5.15, "filled_surface_states_above_valence_top_eV": 0.5, "empty_surface_states_below_conduction_bottom_eV": 0.15, "tensile_surface_stress_averaged_over_directions_N_per_m": 0.3, "outer_atoms_move_out_from_slab_middle_A": {"Sb": -0.05, "F": 0.36}}, "structure": {"cell": {"a": 6.845}, "sites": [["Li", "4a", 0.0837, 0.0837, 0.0837], ["Sb", "4a", 0.3999, 0.3999, 0.3999], ["F", "4a", 0.928, 0.928, 0.928], ["F", "12b", 0.039, 0.6252, 0.1806]], "relaxed_in": "r²SCAN", "starting_structure": "a calculated one from the Materials Project", "slab": {"atoms": 120, "thickness_A": 24.2, "surface_cell": {"a": 6.85, "b": 9.68, "gamma": 90.0}}}, "ground_state": {"method": "r²SCAN", "program": "dft", "energy_above_hull_meV_per_atom": 0, "magnetic_order": "none"}, "notes_on_the_results": {"notes": ["Relaxing moves F atoms by up to 1.2 Å, so the values are of a face that has rearranged, and may no longer end as it was cut.", "The gap at the face isn't converged with thickness: a thinner slab's is at most 4.64 eV.", "Another cut of this face gives 0.38 J/m².", "The remaining notes are on the crystal's structure and ground state.", "Learned potentials relaxed some other structures of this formula and put them higher, and DFT didn't calculate them, so one may still be lower."]}, "run_times": {"this_property": ["The learned potential PET-OMat, first guess at the structure, which DFT may not use (24 atoms): 10 s on 4 vCPUs (AMD EPYC).", "The learned potential PET-OMat, screening and relaxations of candidate slabs, 4 runs: from 2.4 min (at most 128 atoms, 1 face) to 9.1 min (at most 128 atoms, 8 faces) on 16 vCPUs, summing to 21 min.", "r²SCAN relaxation in a fixed cell, 10 runs (cell with vacuum): from 38 s (72 atoms, 6 k-points, 10 steps) to 3.5 min (144 atoms, 6 k-points, 9 steps) on 16 vCPUs, summing to 14 min.", "r²SCAN single point, 14 runs (cell with vacuum): from 15 s (72 atoms, 9 k-points) to 97 s (144 atoms, 6 k-points) on 16 vCPUs, summing to 9.3 min.", "r²SCAN single point, 4 runs: from 24 s (24 atoms, 36 k-points) to 34 s (48 atoms, 4 k-points, cell with vacuum) on 4 vCPUs (Intel Xeon), summing to 2.0 min.", "r²SCAN single point with band energies, 5 runs (cell with vacuum): from 55 s (72 atoms, 9 k-points, bands at 16 k-points) to 3.5 min (144 atoms, 6 k-points, bands at 14 k-points) on 16 vCPUs, summing to 10 min.", "r²SCAN single point with band energies (24 atoms, 3×3×3 k-mesh, bands at 1 k-point): 11 s on 4 vCPUs (Intel Xeon).", "HSE06 single point with band energies (24 atoms, 3×3×3 k-mesh, bands at 3 k-points): 43 s on 16 vCPUs (AMD EPYC).", "HSE06 single point, 5 runs (cell with vacuum): from 49 s (48 atoms, 4 k-points) to 1.9 min (96 atoms, 2 k-points) on 16 vCPUs (Intel Xeon), summing to 7.6 min.", "Together these used 17 vCPU-hours.", "These runs were for 5 cuts of its faces together."]}}